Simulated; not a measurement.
{"title": "On GaF₃(01-12) with one added GaF₃ unit, one Ga atom takes 3 hfac in exchange for the surface's halide", "sort": "ligand exchange", "process": "A model of a step in thermal atomic layer etching. Materials and reagents are varied systematically, so this pair needn't be a known or workable etch.", "surface": "GaF₃(01-12) with one added GaF₃ unit. The reacting atom is the added Ga. It starts with 6 F as neighbours, of which 1 F is terminal.", "notation": "Each energy is that of its equation's right side less the left, so it's negative where energy is released. What isn't in square brackets is a gas. hfac is hexafluoroacetylacetonate.", "series": [{"series": "On fluorides and fluorinated surfaces, a metal atom takes 3 hfac in exchange for the surface's halide", "what_changes": "the surface", "here": "GaF₃(01-12) with one added GaF₃ unit"}, {"series": "On surfaces of GaF₃, a metal atom takes 3 hfac in exchange for the surface's halide", "what_changes": "the face or the site", "here": "GaF₃(01-12) with one added GaF₃ unit"}, {"series": "On GaF₃(01-12) with one added GaF₃ unit, one Ga atom takes 3 of an anionic ligand in exchange for the surface's halide", "what_changes": "the ligand", "here": "hfac"}, {"series": "On GaF₃(01-12) with one added GaF₃ unit, one Ga atom takes one hfac after another", "what_changes": "their number", "here": 3}, {"series": "On fluorides and fluorinated surfaces, a metal atom takes as many hfac as its valence", "what_changes": "the surface", "here": "GaF₃(01-12) with one added GaF₃ unit"}], "method": {"slab": "The slab was cut from the crystal, at r²SCAN+rVV10's lattice, as a stoichiometric and nonpolar one whose ending the learned potential PET-MAD chose. Both its sides were relaxed in r²SCAN+rVV10 before its lowest atoms were held. One formula unit was then put on top, in the lowest place that the potential found, as a model of a rough surface. For this record DFT relaxed all but the 56 held atoms of the slab's 196 (Ga₄₉F₁₄₇), in a periodic cell of 14.21 by 14.21 Å at 86° (2.01 nm²) that is 32.5 Å high.", "dft": "Plane-wave PAW DFT in our DFT code, with a cutoff of 570 eV (around which the plane waves fade out), the Γ point alone, Gaussian smearing of 0.02 eV and a dipole correction. Each gas is one molecule in a box, at the same cutoff. Structures were converged on r²SCAN+rVV10's own forces, to 0.03 eV/Å unless a doubt says otherwise, by our optimiser, in which a learned potential only chooses the next point. Each energy is then a single point with a search for lower electronic states, magnetic ones included. The values in HSE06-D3(BJ), rev-vdW-DF2, RPBE and ωB97M-V are such single points on r²SCAN+rVV10's structures, and not those methods' own minima or saddles. RPBE has no dispersion term, so can put a state that dispersion binds, as it does a large adsorbed molecule, far too high.", "search": "Each changed surface was searched with the potential PET-MAD-S 1.6, learned from r²SCAN without spin, with D3(BJ) added, in 432 to 624 relaxations from random starts, short hot dynamics, ligands placed anew and hops of anions. Only forms in which every ligand is whole and bonded to the reacting atom, and no other metal atom has moved by over 1.6 Å, were counted. Those counts include a deeper search, from new starts and with more moves of anions, for the surface with 2 hfac on its Ga atom and 2 F fewer, the surface with 3 hfac on its Ga atom and 3 F fewer and the surface without its Ga atom and 3 F. The vacancy was also searched without the limit on moves, which gained 0.1 eV at most. Molecules' shapes and spins were searched with the learned potential OrbMol-v2. DFT relaxed the lowest one or few of each, and its own lowest is given. A lower form may exist.", "crystal": "The bulk crystal is GaF₃ in the space group R-3c, relaxed in r²SCAN+rVV10, with a 5×5×5 mesh of k-points."}, "known_errors": ["This sort missed our check against the temperatures at which chlorosilanes and TiCl₄ begin to etch fluoride powders, which tests only an order. Over 17 cases, the energy of an atom's whole removal from one flat face in r²SCAN+rVV10 put 28 of 38 like pairs (74%) in the measured order, where the mark was 75% and chance gives 50%. Those cases rest on seven slabs, and no other ligand or sort of surface was tested.", "A search with twice the effort and another seed led DFT to a form of one of the changed surfaces over 0.1 eV lower in 11 of 46 repeated cases (by up to 1.33 eV). Those repeats were made without any deeper search. On halides, slabs with 1.5 to 2.1 times the atoms changed 12 cases' energies by 0.076 eV on average (2.1% of their mean size), and by at most 0.22. VASP, on the same structures and where it found the same total moments, changed 26 cases' energies by 0.035 eV on average (1.3% of their mean size), and by at most 0.18. A finer k-mesh changed 24 cases' energies by 0.007 eV on average (0.2% of their mean size), and by at most 0.08.", "With two or more ligands on the atom, one search alone can miss a far lower form. ", "Molecules and crystals passed our check of the changes between like cases, against measured or tabulated enthalpies, which include the vibrations that these energies lack. r²SCAN+rVV10's mean errors, with their shares of the enthalpies' mean size, were 0.17 eV (5%) for 19 sublimations of halides, 0.10 eV (9%) for 13 gaseous dimers and adducts, 0.31 eV (33%) for 9 gas reactions that each exchange two to four F for Cl (half of it from InF₃ alone) and 0.33 eV (35%) for 4 reactions that form gaseous acetylacetonates. In the first two groups its values mostly lie above the enthalpies. On r²SCAN+rVV10's structures the four shares were 4, 8, 50 and 52% in HSE06-D3(BJ); 11, 10, 39 and 46% in rev-vdW-DF2; 43, 42, 41 and 53% in RPBE; 4, 5, 35 and 24% in ωB97M-V.", "Energies are electronic ones, extrapolated to no smearing, with no zero-point, thermal or entropy terms and no spin–orbit coupling. They hold for this slab and coverage, and the slab's size wasn't varied for this case.", "These are differences between minima. No barrier was calculated, nor any decomposition of the ligands, and each gas is the one written molecule, though some would condense or form larger ones."], "values": [{"quantity": "energy to take up the last ligand from its acid", "definition": "[the surface with 2 hfac on its Ga atom and 2 F fewer] + Hhfac → [the surface with 3 hfac on its Ga atom and 3 F fewer] + HF", "eV": {"r²SCAN+rVV10": 0.05, "HSE06-D3(BJ)": 0.52, "rev-vdW-DF2": 0.42, "RPBE": 2.11, "ωB97M-V": 0.05}, "agreement": "The 4 methods with dispersion agree on the sign, and span 0.47 eV. RPBE, without dispersion, has the same sign as r²SCAN+rVV10."}, {"quantity": "energy for the atom to leave with its ligands", "definition": "[the surface with 3 hfac on its Ga atom and 3 F fewer] → [the surface without its Ga atom and 3 F] + Ga(hfac)₃", "eV": {"r²SCAN+rVV10": 2.65, "HSE06-D3(BJ)": 1.65, "rev-vdW-DF2": 1.56, "RPBE": -1.75, "ωB97M-V": 2.47}, "agreement": "The 4 methods with dispersion agree on the sign, and span 1.09 eV, or 41% of r²SCAN+rVV10's value. RPBE, without dispersion, has the opposite sign to r²SCAN+rVV10."}, {"quantity": "energy for the atom to leave as its plain halide", "definition": "[the starting surface] → [the surface without its Ga atom and 3 F] + GaF₃", "eV": {"r²SCAN+rVV10": 3.0, "HSE06-D3(BJ)": 2.49, "rev-vdW-DF2": 2.16, "RPBE": 0.95, "ωB97M-V": 2.8}, "agreement": "The 4 methods with dispersion agree on the sign, and span 0.84 eV, or 28% of r²SCAN+rVV10's value. RPBE, without dispersion, has the same sign as r²SCAN+rVV10."}, {"quantity": "energy of the whole removal from this site", "definition": "[the starting surface] + 3 Hhfac → [the surface without its Ga atom and 3 F] + Ga(hfac)₃ + 3 HF", "eV": {"r²SCAN+rVV10": 1.4, "HSE06-D3(BJ)": 1.06, "rev-vdW-DF2": 0.96, "RPBE": 0.57, "ωB97M-V": 1.2}, "agreement": "The 4 methods with dispersion agree on the sign, and span 0.44 eV, or 31% of r²SCAN+rVV10's value. RPBE, without dispersion, has the same sign as r²SCAN+rVV10."}, {"quantity": "energy of the whole removal from the bulk crystal", "definition": "[one Ga atom's share of the bulk crystal] + 3 Hhfac → Ga(hfac)₃ + 3 HF", "eV": {"r²SCAN+rVV10": 1.33, "HSE06-D3(BJ)": 1.11, "rev-vdW-DF2": 1.02, "RPBE": 0.77, "ωB97M-V": 1.15}, "agreement": "The 4 methods with dispersion agree on the sign, and span 0.31 eV, or 23% of r²SCAN+rVV10's value. RPBE, without dispersion, has the same sign as r²SCAN+rVV10."}], "notes": ["With 2 hfac, the Ga atom has moved 2.2 Å from its site.", "In the search for the surface with 3 hfac on its Ga atom and 3 F fewer, the learned potential met a form 0.36 eV below its own lowest, in which a ligand was no longer bonded to the reacting atom, and which DFT didn't calculate. That form was passed over, so the state may be metastable.", "With 3 hfac, the Ga atom has moved 3.3 Å from its site, and is already partly removed."], "states": {"about": "All of these are r²SCAN+rVV10's, unless a key names another method. An atom's number is its place in the cell, and a bonded neighbour is any atom within about 1.3 times the sum of the covalent radii. A slab's gap and edges are those of the whole thin slab at its k-points, surface states and underside included, so they aren't the material's own. Where a molecule has no bound empty level, its LUMO is a state of its box. The dipole is the whole cell's, and is positive where its positive end is on top. Numbers differ from state to state. Positions are those of the reacting atom, its ligands and their bonded neighbours, or of the atoms around a vacancy, with the vacuum along +z.", "each": [{"state": "the starting surface", "formula": "Ga₄₉F₁₄₇", "bonded_neighbours_Å": {"Ga193": "F195 1.72, F194 1.91, F196 1.93, F177 1.97, F184 1.98, F172 2.29"}, "bonds_that_tie_it_to_the_surface_Å": {"Ga193": [1.91, 1.93, 1.97, 1.98, 2.29]}, "bader_charges_e": {"Ga193": 2.18}, "gap_eV": {"r²SCAN+rVV10": 4.47, "HSE06-D3(BJ)": 6.02}, "band_edges_from_the_vacuum_eV": {"r²SCAN+rVV10": {"highest_filled": -10.18, "lowest_empty": -5.71}, "HSE06-D3(BJ)": {"highest_filled": -11.37, "lowest_empty": -5.35}}, "dipole_e_Å": 0.08, "positions_Å": "F172 0.56 9.53 14.96; F177 -1.67 8.30 16.71; F184 1.10 10.98 16.79; Ga193 -0.15 9.48 17.13; F194 -1.40 10.79 16.54; F195 -0.20 9.50 18.85; F196 1.08 8.05 16.71"}, {"state": "the surface with 2 hfac on its Ga atom and 2 F fewer", "formula": "Ga₄₉C₁₀H₂O₄F₁₅₇", "other_starts_relaxed_by_dft_lie_higher_by_eV": [0.0, 0.09], "bonded_neighbours_Å": {"Ga193": "O221 1.90, O209 1.93, O207 1.94, O195 1.96, F194 1.93, F184 1.98"}, "bonds_that_tie_it_to_the_surface_Å": {"Ga193": [1.93, 1.98]}, "ligands'_bonds_to_metal_atoms_Å": ["hfac: O195–Ga193 1.96, F205–Ga44 2.12, O207–Ga193 1.94", "hfac: O209–Ga193 1.93, O221–Ga193 1.90"], "rise_from_its_starting_place_Å": 0.97, "bader_charges_e": {"Ga193": 2.13, "O195": -1.2, "O207": -1.18, "O209": -1.2, "O221": -1.2, "sum over the ligands": -1.3}, "gap_eV": {"r²SCAN+rVV10": 2.84, "HSE06-D3(BJ)": 3.73}, "dipole_e_Å": 0.94}, {"state": "the surface with 3 hfac on its Ga atom and 3 F fewer", "formula": "Ga₄₉C₁₅H₃O₆F₁₆₂", "other_starts_relaxed_by_dft_lie_higher_by_eV": [0.0, 0.22, 0.6], "bonded_neighbours_Å": {"Ga193": "O234 1.92, O194 1.92, O208 1.95, O220 1.97, O206 1.97, F184 1.98"}, "bonds_that_tie_it_to_the_surface_Å": {"Ga193": [1.98]}, "ligands'_bonds_to_metal_atoms_Å": ["hfac: O194–Ga193 1.92, F204–Ga44 2.15, O206–Ga193 1.97", "hfac: O208–Ga193 1.95, F218–Ga29 2.15, O220–Ga193 1.97", "hfac: O222–Ga42 1.93, O234–Ga193 1.92"], "rise_from_its_starting_place_Å": 1.36, "bader_charges_e": {"Ga193": 2.12, "O194": -1.21, "O206": -1.2, "O208": -1.19, "O220": -1.2, "O222": -1.22, "O234": -1.25, "sum over the ligands": -2.01}, "gap_eV": {"r²SCAN+rVV10": 2.74, "HSE06-D3(BJ)": 3.63}, "band_edges_from_the_vacuum_eV": {"r²SCAN+rVV10": {"highest_filled": -7.46, "lowest_empty": -4.73}, "HSE06-D3(BJ)": {"highest_filled": -8.0, "lowest_empty": -4.36}}, "dipole_e_Å": 1.14, "positions_Å": "Ga29 -2.13 11.28 14.77; Ga42 5.03 11.27 14.95; Ga44 1.18 7.79 14.75; F184 1.12 11.99 16.67; Ga193 1.87 11.73 18.49; O194 2.75 11.30 20.15; C195 3.15 10.16 20.52; C196 3.83 10.19 21.89; F197 2.94 10.51 22.83; F198 4.80 11.11 21.90; F199 4.37 9.01 22.21; C200 2.99 8.95 19.86; C201 2.39 8.90 18.60; C202 1.90 7.53 18.12; F203 2.59 6.52 18.59; F204 1.94 7.42 16.73; F205 0.62 7.40 18.45; O206 2.09 9.88 17.86; H207 3.31 8.04 20.33; O208 1.28 13.49 19.12; C209 0.12 13.96 19.00; C210 0.06 15.49 19.15; F211 0.83 15.89 20.16; F212 0.50 16.06 18.02; F213 -1.19 15.92 19.38; C214 -1.03 13.24 18.71; C215 -0.95 11.86 18.65; C216 -2.12 11.07 18.10; F217 -3.24 11.74 17.94; F218 -1.67 10.71 16.78; F219 -2.35 9.95 18.73; O220 0.05 11.12 18.92; H221 -1.96 13.75 18.50; O222 5.61 10.77 16.72; C223 6.06 11.30 17.77; C224 6.96 10.37 18.62; F225 6.14 9.76 19.51; F226 7.88 11.05 19.32; F227 7.56 9.43 17.91; C228 5.72 12.52 18.37; C229 4.46 13.07 18.35; C230 4.24 14.33 19.23; F231 5.39 14.99 19.43; F232 3.77 13.95 20.44; F233 3.36 15.16 18.69; O234 3.44 12.56 17.77; H235 6.45 12.95 19.05"}, {"state": "Hhfac", "formula": "C₅H₂O₂F₆", "bonded_neighbours_Å": {"H1": "O14 1.01"}, "bader_charges_e": {"H1": 0.65, "O14": -1.16}}, {"state": "HF", "formula": "HF", "bonded_neighbours_Å": {"H1": "F2 0.92"}, "bader_charges_e": {"H1": 0.72, "F2": -0.72}}, {"state": "the surface without its Ga atom and 3 F", "formula": "Ga₄₈F₁₄₄", "other_starts_relaxed_by_dft_lie_higher_by_eV": [0.28, 0.46], "bonded_neighbours_Å": {"F172": "Ga44 1.84, Ga48 1.94", "F184": "Ga48 1.74", "F177": "Ga15 1.74", "Ga44": "F173 1.83, F96 1.84, F172 1.84, F171 1.85, F175 1.85", "Ga29": "F78 1.83, F135 1.84, F116 1.84, F77 1.85, F97 1.85"}, "gap_eV": {"r²SCAN+rVV10": 4.49, "HSE06-D3(BJ)": 6.03}, "dipole_e_Å": 0.01, "positions_Å": "Ga29 -2.14 11.32 14.68; Ga44 1.17 7.77 14.68; F172 1.01 9.45 15.44; F177 -2.69 8.33 16.70; F184 1.10 11.87 16.70"}, {"state": "Ga(hfac)₃", "formula": "GaC₁₅H₃O₆F₁₈", "bonded_neighbours_Å": {"Ga1": "O30 1.95, O42 1.95, O28 1.95, O2 1.96, O16 1.96, O14 1.96"}, "bader_charges_e": {"Ga1": 2.1, "O2": -1.2, "O14": -1.2, "O16": -1.2, "O28": -1.2, "O30": -1.2, "O42": -1.2}, "homo_lumo_gap_eV": {"r²SCAN+rVV10": 3.34, "HSE06-D3(BJ)": 4.19}, "positions_Å": "Ga1 11.22 10.17 10.18; O2 10.80 8.73 8.92; C3 9.72 8.08 8.89; C4 9.75 6.91 7.90; F5 10.04 7.35 6.67; F6 10.71 6.04 8.26; F7 8.59 6.25 7.85; C8 8.56 8.33 9.62; C9 8.45 9.43 10.46; C10 7.15 9.66 11.24; F11 7.40 9.61 12.55; F12 6.21 8.75 10.96; F13 6.65 10.87 10.95; O14 9.33 10.30 10.70; H15 7.71 7.67 9.50; O16 11.44 8.81 11.58; C17 11.46 9.05 12.82; C18 11.35 7.78 13.67; F19 12.34 6.94 13.37; F20 10.19 7.17 13.42; F21 11.41 8.04 14.98; C22 11.54 10.29 13.44; C23 11.65 11.47 12.70; C24 11.83 12.80 13.44; F25 12.99 13.37 13.07; F26 11.85 12.66 14.77; F27 10.84 13.64 13.12; O28 11.62 11.60 11.45; H29 11.56 10.34 14.52; O30 13.10 9.99 9.71; C31 13.67 10.58 8.75; C32 15.15 10.21 8.62; F33 15.80 10.52 9.75; F34 15.27 8.89 8.41; F35 15.75 10.84 7.60; C36 13.11 11.49 7.85; C37 11.78 11.88 7.95; C38 11.22 12.89 6.94; F39 10.20 12.34 6.27; F40 10.77 13.97 7.58; F41 12.13 13.29 6.05; O42 10.92 11.51 8.79; H43 13.73 11.91 7.07"}, {"state": "GaF₃", "formula": "GaF₃", "bonded_neighbours_Å": {"Ga1": "F4 1.72, F2 1.72, F3 1.72"}, "bader_charges_e": {"Ga1": 2.07, "F4": -0.69}}]}, "run_times": ["r²SCAN+rVV10 relaxation in our DFT code, with the learned potential PET-MAD choosing the steps, 14 runs (192 to 235 atoms): 109 to 604 s each on 16 vCPUs (AMD EPYC, Intel Xeon).", "r²SCAN+rVV10 single point in our DFT code, with a search for lower electronic states, 14 runs (192 to 235 atoms): 132 to 498 s each on 16 vCPUs (AMD EPYC, AMD EPYC 9R45, Intel Xeon, Intel Xeon 6975P-C).", "search for low forms with the learned potential PET-MAD and D3(BJ), 10 runs (192 to 235 atoms): 2,551 to 10,769 s each on 16 vCPUs (AMD EPYC, Intel Xeon).", "rev-vdW-DF2 single point in our DFT code, with a search for lower electronic states, 5 runs (192 to 235 atoms): 103 to 191 s each on 16 vCPUs (AMD EPYC, Intel Xeon).", "RPBE single point in our DFT code, with a search for lower electronic states, 5 runs (192 to 235 atoms): 83 to 257 s each on 16 vCPUs (AMD EPYC, Intel Xeon).", "HSE06-D3(BJ) single point in our DFT code, with a search for lower electronic states, 3 runs (192 to 196 atoms): 747 to 936 s each on 16 vCPUs (Intel Xeon).", "a run of our DFT code that needed more memory, 3 runs (192 to 196 atoms): 757 to 2,303 s each on 16 vCPUs (AMD EPYC, Intel Xeon).", "ωB97M-V single point in our DFT code, with a search for lower electronic states, 4 runs (192 to 222 atoms): 1,040 to 5,273 s each on 32 vCPUs (AMD EPYC, Intel Xeon).", "HSE06-D3(BJ) single point in our DFT code, with a search for lower electronic states (222 atoms): 523 s on 32 vCPUs (AMD EPYC).", "HSE06-D3(BJ) single point in our DFT code, with a search for lower electronic states (235 atoms): 29 s on one H100.", "ωB97M-V single point in our DFT code, with a search for lower electronic states (235 atoms): 98 s on one H100.", "search for a molecule's low forms with the learned potential OrbMol-v2, 4 runs (2 to 43 atoms): 16 to 526 s each on 8 vCPUs (AMD EPYC).", "r²SCAN+rVV10 relaxation of a molecule in our DFT code, with the learned potential OrbMol-v2 choosing the steps, 4 runs (2 to 43 atoms): 12 to 105 s each on 16 vCPUs (AMD EPYC).", "r²SCAN+rVV10 single point of a molecule in our DFT code, with a search for lower electronic states, 2 runs (15 to 43 atoms): 29 to 116 s each on 16 vCPUs (AMD EPYC).", "rev-vdW-DF2 single point of a molecule in our DFT code, with a search for lower electronic states, 2 runs (15 to 43 atoms): 20 to 94 s each on 16 vCPUs (AMD EPYC).", "RPBE single point of a molecule in our DFT code, with a search for lower electronic states, 2 runs (15 to 43 atoms): 13 to 46 s each on 16 vCPUs (AMD EPYC).", "HSE06-D3(BJ) single point of a molecule in our DFT code, with a search for lower electronic states, 2 runs (15 to 43 atoms): 19 to 22 s each on one H200.", "ωB97M-V single point of a molecule in our DFT code, with a search for lower electronic states, 2 runs (15 to 43 atoms): 22 to 44 s each on one H200.", "r²SCAN+rVV10 single point of a molecule in our DFT code, with a search for lower electronic states, 2 runs (2 to 4 atoms): 29 to 32 s each on 8 vCPUs (AMD EPYC).", "rev-vdW-DF2 single point of a molecule in our DFT code, with a search for lower electronic states, 2 runs (2 to 4 atoms): 18 to 20 s each on 8 vCPUs (AMD EPYC).", "RPBE single point of a molecule in our DFT code, with a search for lower electronic states, 2 runs (2 to 4 atoms): 9 to 10 s each on 8 vCPUs (AMD EPYC).", "HSE06-D3(BJ) single point of a molecule in our DFT code, with a search for lower electronic states, 2 runs (2 to 4 atoms): 19 to 23 s each on 8 vCPUs (AMD EPYC).", "ωB97M-V single point of a molecule in our DFT code, with a search for lower electronic states, 2 runs (2 to 4 atoms): 61 to 66 s each on 8 vCPUs (AMD EPYC).", "r²SCAN+rVV10 single point of the bulk crystal in our DFT code, with a search for lower electronic states (8 atoms): 5 s on 16 vCPUs (AMD EPYC).", "rev-vdW-DF2 single point of the bulk crystal in our DFT code, with a search for lower electronic states (8 atoms): 5 s on 16 vCPUs (AMD EPYC).", "RPBE single point of the bulk crystal in our DFT code, with a search for lower electronic states (8 atoms): 4 s on 16 vCPUs (AMD EPYC).", "HSE06-D3(BJ) single point of the bulk crystal in our DFT code, with a search for lower electronic states (8 atoms): 56 s on 16 vCPUs (AMD EPYC).", "ωB97M-V single point of the bulk crystal in our DFT code, with a search for lower electronic states (8 atoms): 18 s on one H200."]}